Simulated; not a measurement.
{"fragment": "cyclo[C(CH2CH3)CH2CH2CH2CH]", "formula": "C7H12", "face": "RuAl(100)", "about": "Part of a network of reactions for the thermal atomic layer deposition of RuAl on itself. The slab was cut from the crystal at rev-vdW-DF2's lattice (a = 2.993 Å), and is 8.8 Å thick, with its lowest 57% of atoms held and Al outermost. In rev-vdW-DF2 it had the lowest surface energy of 8 endings of 5 low-index faces that aren't polar, each in its smallest cell, at chemical potentials midway between those of the film's equilibria with its two neighbouring solids. In rev-vdW-DF2's tests of this slab with Cl, CO and an adatom, a finer k-mesh than the energies' moved an energy of adsorption by up to 0.02 eV (0.9%), a wider cell (where the site was the same) by 0.02 eV (0.9%), and more held layers by 0.02 eV (1.2%), where the percentages are of those energies' mean size.", "method": "Plane-wave PAW DFT. rev-vdW-DF2 made the structures and vibrations, from starts that learned potentials proposed, and r²SCAN+rVV10, optB88-vdW and RPBE are single points on those structures. optB88-vdW is close kin to rev-vdW-DF2, so their agreement shows little, and RPBE has no dispersion, so it binds large fragments too weakly. A star marks what is adsorbed. Each fragment is alone in its cell on a clean face, where a film that grows is crowded and rough. Energies are electronic, with no zero-point energy unless they say so. The slab is Al48Ru36, with its lowest 48 atoms held, in a cell of 1.07 nm² by 27.5 Å, with a dipole correction. Its k-mesh is 2×2 shifted for structures and 3×3 for energies, which are extrapolated from a Gaussian smearing of 0.2 eV. Each energy had a search for lower electronic states. rev-vdW-DF2's also tested for a magnet, and the other methods have spin only where it found one. Free molecules and solids were relaxed in rev-vdW-DF2 too, in cells and meshes of their own, and each method has one cutoff for them and the slab. Atoms count as bonded within 1.22 times the sum of their covalent radii plus 0.1 Å, and hollows of different stacking aren't told apart. Wavenumbers are with the slab held still, so by the reduced mass the stretch of a bond to one of its atoms is too low, by up to about half where that atom is much the lighter.", "search": "The learned potential PET-MAD relaxed 112 starts, which were made by docking it at random sites. It then tried 96 changes to the lowest. Another learned potential relaxed 144 more starts. DFT relaxed 5 of the proposed structures.", "known_errors": ["Against 9 binding energies of H, O and small molecules on Ru, Rh and Ir, derived from measurements, the mean absolute error was 0.33 eV (29% of the mean size) in rev-vdW-DF2, 0.49 (43%) in r²SCAN+rVV10, 0.33 (29%) in optB88-vdW and 0.29 (25%) in RPBE. In rev-vdW-DF2, all of them were too strong. RPBE's error is mostly that of NH₃ and two alkanes, which it binds too weakly or not at all. In rev-vdW-DF2, 7 differences between them of over 0.2 eV (0.61 on average) were 25% off, and 100% had the right sign. So rev-vdW-DF2 missed our pass mark (0.2 eV and 25%, with differences under 50% off and 85% right in sign). Trends between faces are barely tested. No measured case had a halogen, a precursor or a large ligand, or was on Mo or a compound.", "A random 75 early fragments were searched again, about three times as hard and from another seed. In rev-vdW-DF2 that found a state over 0.1 eV lower (3% of a mean formation energy) in 6 of them, by at most 0.8 eV. The larger ones among them had had about 50 to 65 starts on PET-MAD, where later ones have 112."], "adsorption_energy_eV": {"reaction": "cyclo[C(CH2CH3)CH2CH2CH2CH](g) → cyclo[C(CH2CH3)CH2CH2CH2CH]*", "rev-vdW-DF2": -0.99, "r²SCAN+rVV10": -0.81, "optB88-vdW": -1.11, "RPBE": 0.17, "range": "1.28 eV, 166% of their mean size (0.30 eV without RPBE)", "signs": "differ, but only by RPBE's"}, "formation_energy_eV": {"reaction": "7 CH4(g) → cyclo[C(CH2CH3)CH2CH2CH2CH]* + 8 H2(g)", "rev-vdW-DF2": 4.89, "r²SCAN+rVV10": 5.85, "optB88-vdW": 4.76, "RPBE": 6.96, "range": "2.20 eV, 39% of their mean size (1.09 eV without RPBE)", "signs": "agree"}, "desorption": {"about": "Whole, by detailed balance with an ideal gas, assuming that every collision sticks with no barrier, on 15 sites a nm². It may react sooner. The adsorbate's atoms vibrate harmonically on a rigid slab, with imaginary modes and those under 50 cm⁻¹ raised to that, which understates the entropy of what is loosely bound.", "°C": [200, 300, 400], "rev-vdW-DF2_zero_point_change_on_adsorbing_eV": -0.07, "free_energy_of_adsorption_at_10_Pa_eV": {"rev-vdW-DF2": [0.35, 0.64, 0.92], "r²SCAN+rVV10": [0.54, 0.82, 1.11], "optB88-vdW": [0.23, 0.52, 0.8]}, "log10_rate_constant_per_s": {"rev-vdW-DF2": [7.6, 9.5, 10.7], "r²SCAN+rVV10": [9.6, 11.1, 12.1], "optB88-vdW": [6.3, 8.4, 9.8], "range": [3.3, 2.7, 2.3]}, "unbound_at_this_structure_or_too_weakly_bound_for_a_rate_in": ["RPBE"]}, "in_rev-vdW-DF2": {"bonded": "C to 1 Al (×2)", "bonds_to_the_slab_Å": {"C8–Al(s)": [2.06], "C9–Al(s)": [2.03]}, "own_bonds_Å": {"C1–C5": 1.53, "C5–C8": 1.54, "C8–C9": 1.59, "C9–C11": 1.54, "C11–C14": 1.53, "C8–C17": 1.54, "C14–C17": 1.53}, "bader_charge_e": -1.52, "bader_charges_e": {"C1": 0.01, "C5": 0.05, "C8": -0.56, "C9": -0.61, "C11": 0.04, "C14": 0.04, "C17": 0.03}, "work_function_eV": {"clean": 3.36, "with_it": 3.67}, "largest_move_of_a_slab_atom_Å": 0.28, "wavenumbers_cm-1": "54 73 99 115 145 181 189 240 263 281 356 450 475 570 682 735 785 802 834 884 899 912 944 974 997 1008 1037 1053 1096 1137 1153 1194 1232 1238 1249 1250 1269 1287 1344 1377 1387 1416 1433 1436 1443 2592 2641 2792 2849 2864 2905 2924 2964 2965 2972 2978 3000", "poses_and_their_eV_above_it_on_the_structures_mesh": [["C to 1 Al (×2)", 0.0], ["C to 1 Al (×2)", 0.04], ["C to 1 Al (×2)", 0.14], ["no bond to the slab", 0.34]], "structure_Å": "C1 0.00 0.00 3.37; H2 -0.85 0.17 4.05; H3 -0.39 -0.47 2.45; H4 0.67 -0.73 3.86; C5 0.74 1.30 3.06; H6 1.09 1.75 4.01; H7 1.68 1.06 2.51; C8 -0.03 2.35 2.23; C9 0.81 3.69 2.17; H10 1.76 3.54 2.72; C11 -0.01 4.75 2.91; H12 0.61 5.50 3.44; H13 -0.65 5.36 2.20; C14 -0.98 3.98 3.82; H15 -0.44 3.63 4.72; H16 -1.85 4.56 4.15; C17 -1.34 2.77 2.94; H18 -1.84 1.95 3.48; H19 -2.10 3.13 2.19; Al(s) -0.32 1.77 0.27; Al(s) 1.28 4.16 0.25"}, "run_times": ["a search for a fragment's poses with the learned potential PET-MAD (103 atoms): 714 s on 16 vCPUs (AMD EPYC).", "relaxations with a learned potential, and not DFT (103 atoms): 21 s on one shared H100.", "rev-vdW-DF2 relaxation of a slab, 6 runs (84 to 103 atoms): 28 to 542 s each on 16 vCPUs (AMD EPYC).", "rev-vdW-DF2 single point on a slab, with a search for lower electronic states, 3 runs (84 to 103 atoms): 16 to 335 s each on 16 vCPUs (AMD EPYC).", "r²SCAN+rVV10 single point on a slab, with a search for lower electronic states, 2 runs (84 to 103 atoms): 105 to 221 s each on 16 vCPUs (AMD EPYC).", "optB88-vdW single point on a slab, with a search for lower electronic states, 2 runs (84 to 103 atoms): 30 to 72 s each on 16 vCPUs (AMD EPYC).", "RPBE single point on a slab, with a search for lower electronic states, 2 runs (84 to 103 atoms): 25 to 58 s each on 16 vCPUs (AMD EPYC).", "rev-vdW-DF2 force constants of an adsorbate by finite differences in the DFT code, 4 runs (103 atoms): 489 to 655 s each on 16 vCPUs (AMD EPYC)."]}